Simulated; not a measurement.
{"formula": "Dy3NiGaSe7", "space_group": "P6_3", "property": "band gap", "method": {"name": "HSE06, without phonons or spin–orbit coupling", "program": "our DFT code", "known_error": "In our tests on 44 magnetic insulators of 3d metals, HSE06 missed the measured gap, mostly an edge of absorption, by 0.7 eV on average, and was usually too wide."}, "notes": ["Whether the gap is direct is judged in the zone of the magnetic cell, which is twice as large as the crystal's primitive cell and folds its bands.", "Real 4f levels can lie within the gap, and absorb light below it.", "HSE06 can open a false gap in a magnetic chalcogenide, pnictide or intermetallic compound of V, Cr, Fe, Co or Ni that is really a metal, or make a real gap far too wide: in one of our tests three times the measured one.", "The remaining notes are on the crystal's structure and ground state.", "Dy is calculated as trivalent, with its 4f electrons held in the core, so their moment and levels are left out. Its PAW file is pslibrary's, regenerated with an added f projector that was set by agreement with VASP.", "r²SCAN can choose the wrong magnetic order, or give one to a crystal that really has none."], "structure": {"cell": {"a": 9.965, "c": 6.469}, "sites": [["Dy", "6c", 0.1597, 0.376, 0], ["Ni", "2a", 0, 0, 0.1676], ["Ga", "2b", "1/3", "2/3", 0.5761], ["Se", "2b", "1/3", "2/3", 0.2079], ["Se", "6c", 0.0841, 0.5631, 0.7327], ["Se", "6c", 0.1047, 0.235, 0.404]], "relaxed_in": "r²SCAN", "starting_structure": "a calculated one from the Materials Project"}, "values": {"band_gap_eV": 2.22, "gap_type": "indirect", "least_direct_gap_eV": 2.28}, "ground_state": {"method": "r²SCAN", "program": "our DFT code", "energy_above_hull_meV_per_atom": 26, "band_gap_eV": 1.27, "magnetic_order_without_4f_moments": "antiferromagnetic"}, "run_times": {"this_property": ["Our DFT code, HSE06 single point with band energies (48 atoms, 4 k-points, bands at 3 k-points, spin-polarised): 26 min on 32 vCPUs (AMD EPYC)."]}}